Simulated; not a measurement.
{"fragment": "Co(CH3CH(CH3)NC(CH2)NCH(CH3)CH3)(iPr-amd)", "formula": "CoC16H33N4", "abbreviations": {"iPr-amd": "N,N'-diisopropylacetamidinate, C8H17N2"}, "face": "CoSi₂(110)", "about": "Part of a network of reactions for the thermal atomic layer deposition of CoSi2 on itself. The slab was cut from the crystal at rev-vdW-DF2's lattice (a = 5.349 Å), and is 7.6 Å thick, with its lowest 60% of atoms held and Co and Si outermost. In rev-vdW-DF2 its surface energy is 16% above that of the lowest face that was tried, (111), at chemical potentials midway between those of the film's equilibria with its two neighbouring solids. In rev-vdW-DF2's tests of this slab with Cl, CO and an adatom, a finer k-mesh than the energies' moved an energy of adsorption by up to 0.03 eV (1.8%), a wider cell (where the site was the same) by 0.02 eV (1.3%), and more held layers by 0.03 eV (1.8%), where the percentages are of those energies' mean size.", "method": "Plane-wave PAW DFT. rev-vdW-DF2 made the structures and vibrations, from starts that learned potentials proposed, and r²SCAN+rVV10, optB88-vdW and RPBE are single points on those structures. optB88-vdW is close kin to rev-vdW-DF2, so their agreement shows little, and RPBE has no dispersion, so it binds large fragments too weakly. A star marks what is adsorbed. Each fragment is alone in its cell on a clean face, where a film that grows is crowded and rough. Energies are electronic, with no zero-point energy unless they say so. The slab is Co40Si80, with its lowest 72 atoms held, in a cell of 1.62 nm² by 27.5 Å, with a dipole correction. Its k-mesh is 2×2 shifted for structures and 2×2 shifted for energies, which are extrapolated from a Gaussian smearing of 0.2 eV. Each energy had a search for lower electronic states. rev-vdW-DF2's also tested for a magnet, and the other methods have spin only where it found one. Free molecules and solids were relaxed in rev-vdW-DF2 too, in cells and meshes of their own, and each method has one cutoff for them and the slab. Atoms count as bonded within 1.22 times the sum of their covalent radii plus 0.1 Å, and hollows of different stacking aren't told apart. Wavenumbers are with the slab held still, so by the reduced mass the stretch of a bond to one of its atoms is too low, by up to about half where that atom is much the lighter.", "search": "The learned potential PET-MAD relaxed 112 starts, which were made by docking it at random sites. It then tried 96 changes to the lowest. Another learned potential relaxed 144 more starts. DFT relaxed 4 of the proposed structures.", "known_errors": ["Against 9 binding energies of H, O and small molecules on Ru, Rh and Ir, derived from measurements, the mean absolute error was 0.33 eV (29% of the mean size) in rev-vdW-DF2, 0.49 (43%) in r²SCAN+rVV10, 0.33 (29%) in optB88-vdW and 0.29 (25%) in RPBE. In rev-vdW-DF2, all of them were too strong. RPBE's error is mostly that of NH₃ and two alkanes, which it binds too weakly or not at all. In rev-vdW-DF2, 7 differences between them of over 0.2 eV (0.61 on average) were 25% off, and 100% had the right sign. So rev-vdW-DF2 missed our pass mark (0.2 eV and 25%, with differences under 50% off and 85% right in sign). Trends between faces are barely tested. No measured case had a halogen, a precursor or a large ligand, or was on Mo or a compound.", "In all 26 whole reactions that were checked against tabulated enthalpies (of metal halides, carbonyls and RuO₄), all four methods put the way from the gaseous precursor to the film too far uphill, by a mean 1.6 to 1.9 eV a molecule (47% to 57% of the mean size). Their spread doesn't show this error, and how it's shared among the steps is unknown.", "A random 75 early fragments were searched again, about three times as hard and from another seed. In rev-vdW-DF2 that found a state over 0.1 eV lower (3% of a mean formation energy) in 6 of them, by at most 0.8 eV. The larger ones among them had had about 50 to 65 starts on PET-MAD, where later ones have 112."], "first_starts_that_became_something_else_on_PET-MAD": {"Co(CH3CH(CH3)NC(CH)NCH(CH3)CH3)(iPr-amd)* + H*": 4, "Co(CH3CH(CH3)NC(CH2)NCH(CH3)CH3)(CH3CH(CH3)NCNCH(CH3)CH3)* + CH3*": 1}, "formation_energy_eV": {"reaction": "Co(solid) + 16 CH4(g) + 4 NH3(g) → Co(CH3CH(CH3)NC(CH2)NCH(CH3)CH3)(iPr-amd)* + 21.5 H2(g)", "rev-vdW-DF2": 12.58, "r²SCAN+rVV10": 14.26, "optB88-vdW": 12.09, "RPBE": 19.35, "range": "7.26 eV, 50% of their mean size (2.17 eV without RPBE)", "signs": "agree"}, "in_rev-vdW-DF2": {"bonded": "Co to 2 Co and 2 Si; C to 1 Si; N to 1 Co (×2)", "bonds_to_the_slab_Å": {"Co1–Si(s)": [2.25, 2.27], "Co1–Co(s)": [2.45, 2.5], "C2–Si(s)": [1.96], "N17–Co(s)": [1.99], "N33–Co(s)": [2.0]}, "own_bonds_Å": {"C2–C5": 1.5, "C5–N6": 1.28, "N6–C7": 1.47, "C7–C9": 1.53, "C7–C13": 1.53, "Co1–N17": 1.96, "C5–N17": 1.46, "N17–C18": 1.51, "C18–C20": 1.53, "C18–C24": 1.53, "C28–C32": 1.5, "Co1–N33": 1.96, "C32–N33": 1.42, "N33–C34": 1.51, "C34–C36": 1.53, "C34–C40": 1.54, "Co1–N44": 2.13, "C32–N44": 1.29, "N44–C45": 1.48, "C45–C47": 1.53, "C45–C51": 1.53}, "bader_charge_e": -0.91, "bader_charges_e": {"Co1": 0.43, "C2": -0.6, "C5": 0.96, "N6": -1.11, "C7": 0.35, "C9": 0.03, "C13": 0.03, "N17": -0.97, "C18": 0.31, "C20": 0.0, "C24": 0.02, "C28": 0.01, "C32": 0.97, "N33": -1.0, "C34": 0.31, "C36": -0.01, "C40": 0.0, "N44": -1.13, "C45": 0.34, "C47": 0.03, "C51": 0.01}, "work_function_eV": {"clean": 5.1, "with_it": 3.89}, "d_band_centre_of_the_bonded_atoms_when_clean_eV": -1.15, "largest_move_of_a_slab_atom_Å": 0.24, "poses_and_their_eV_above_it_on_the_structures_mesh": [["Co to 2 Co and 2 Si; C to 1 Si; N to 1 Co (×2)", 0.0], ["Co to 1 Co and 1 Si; C to 1 Co; N to 2 Si (×2)", 0.15], ["Co to 1 Co and 1 Si; C to 1 Co; N to 1 Si; N to 1 Co", 0.25], ["Co to 1 Si; C to 1 Co; N to 1 Si; N to 1 Co", 0.34]], "structure_Å": "Co1 0.00 0.00 1.74; C2 -0.72 -4.14 1.90; H3 -0.09 -5.02 2.09; H4 -1.70 -4.34 2.36; C5 -0.14 -2.87 2.44; N6 0.97 -2.72 3.06; C7 1.80 -3.88 3.40; H8 1.86 -4.57 2.53; C9 3.22 -3.40 3.72; H10 3.89 -4.26 3.86; H11 3.22 -2.80 4.64; H12 3.62 -2.79 2.90; C13 1.21 -4.64 4.59; H14 0.21 -5.04 4.37; H15 1.13 -3.97 5.46; H16 1.86 -5.49 4.87; N17 -0.93 -1.68 2.15; C18 -2.03 -1.46 3.17; H19 -2.51 -0.54 2.83; C20 -3.12 -2.53 3.29; H21 -3.54 -2.84 2.32; H22 -2.78 -3.42 3.83; H23 -3.96 -2.10 3.86; C24 -1.42 -1.27 4.57; H25 -0.59 -0.56 4.56; H26 -1.04 -2.23 4.96; H27 -2.20 -0.91 5.26; C28 0.92 3.44 3.55; H29 1.69 3.88 2.91; H30 0.07 4.13 3.59; H31 1.33 3.32 4.56; C32 0.50 2.11 2.99; N33 1.37 1.33 2.19; C34 2.63 0.88 2.88; H35 3.10 0.19 2.15; C36 2.31 0.11 4.16; H37 1.81 0.76 4.90; H38 1.68 -0.77 3.95; H39 3.25 -0.24 4.61; C40 3.64 2.00 3.20; H41 3.39 2.51 4.14; H42 4.63 1.54 3.31; H43 3.72 2.75 2.40; N44 -0.63 1.49 3.12; C45 -1.79 1.99 3.89; H46 -2.55 1.21 3.77; C47 -1.47 2.11 5.39; H48 -0.81 2.96 5.59; H49 -0.99 1.20 5.78; H50 -2.41 2.27 5.94; C51 -2.41 3.29 3.37; H52 -2.41 3.33 2.27; H53 -1.88 4.19 3.74; H54 -3.45 3.36 3.71; Co(s) -1.17 -1.50 0.18; Co(s) 1.18 1.59 0.21; Si(s) 1.21 -0.83 0.01; Si(s) -1.12 0.85 -0.02; Si(s) -1.17 -3.87 0.02"}, "run_times": ["a search for a fragment's poses with the learned potential PET-MAD (174 atoms): 1,969 s on 16 vCPUs (Intel Xeon).", "relaxations with a learned potential, and not DFT (174 atoms): 60 s on one shared H100.", "rev-vdW-DF2 relaxation of a slab, 5 runs (120 to 174 atoms): 55 to 931 s each on 16 vCPUs (AMD EPYC, Intel Xeon).", "rev-vdW-DF2 single point on a slab, with a search for lower electronic states, 3 runs (120 to 174 atoms): 70 to 773 s each on 16 vCPUs (AMD EPYC, Intel Xeon).", "r²SCAN+rVV10 single point on a slab, with a search for lower electronic states, 2 runs (120 to 174 atoms): 239 to 258 s each on 16 vCPUs (AMD EPYC).", "optB88-vdW single point on a slab, with a search for lower electronic states, 2 runs (120 to 174 atoms): 33 to 81 s each on 16 vCPUs (AMD EPYC).", "RPBE single point on a slab, with a search for lower electronic states, 2 runs (120 to 174 atoms): 49 to 69 s each on 16 vCPUs (AMD EPYC).", "rev-vdW-DF2 force constants of an adsorbate by finite differences in the DFT code, 9 runs (174 atoms): 887 to 3,293 s each on 16 vCPUs (AMD EPYC, Intel Xeon)."]}